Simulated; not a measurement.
{"formula": "La5Sn2Te2", "space_group": "Cmce", "property": "Bader charges", "method": {"name": "r²SCAN+rVV10, with Bader's analysis of the density", "program": "our DFT code", "known_error": "In our tests on over 100 crystals, our DFT code's and VASP's mean charges of an element differed by 0.01 e in the median, and by about 0.3 e at most, in perchlorates, where our DFT code's match a calculation with all the electrons."}, "notes": ["Sites are numbered by element in the order of the structure's list, and are given only where an element's atoms differ by 0.05 e or more.", "A Bader charge is not an oxidation state: in a salt it's usually smaller, and in an alloy it also counts how the atoms share the space.", "Our own script averages the atoms' charges, and gives any maximum of the density on a bond between two like atoms of a non-metal or metalloid to those atoms.", "Electrons between the atoms, as in an electride, count as an atom's unless the density has a maximum there.", "The values leave out spin–orbit coupling."], "caution": "The crystal's structure or ground state is in some doubt; see the notes after the results.", "structure": {"cell": {"a": 16.215, "b": 8.508, "c": 8.534}, "sites": [["La", "4a", 0, 0, 0], ["La", "16g", 0.1344, 0.1714, 0.3315], ["Sn", "8f", 0, 0.1276, 0.6278], ["Te", "8d", 0.203, 0, 0]], "relaxed_in": "r²SCAN+rVV10", "starting_structure": "a calculated one from the Alexandria database"}, "values": {"mean_charges_e": {"La": 1.26, "Sn": -1.67, "Te": -1.48}, "charges_of_unlike_sites_e": {"La1": 1.1, "La2": 1.3}, "mean_basin_volumes_Å3": {"La": 26.5, "Sn": 38.0, "Te": 43.0}}, "ground_state": {"method": "r²SCAN+rVV10", "program": "our DFT code", "energy_above_hull_meV_per_atom": 31, "magnetic_order": "antiferromagnetic"}, "notes_on_the_results": {"notes": ["The remaining notes are on the crystal's structure and ground state.", "Only some starts reach its moments, and DFT often gives such a metal moments that the real one lacks, so this one's may not be real."]}, "run_times": {"this_property": ["Our DFT code, r²SCAN+rVV10 single point with Bader charges (36 atoms, 108 k-points, spin-polarised): 13 min on 16 vCPUs (Intel Xeon)."]}}